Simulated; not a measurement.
{"subject": "A step of wet etching: the Si–Si bond of SiH(OSiH₃)(SiH₃)–SiH₃, attacked in water by water, with 3 further water molecules", "context": "The cluster is a free molecule that stands for one site of silicon's native oxide, with no lattice to hold it. The etchant is met in rinses and every aqueous bath. Clusters and etchants are crossed systematically, so this needn't be a workable etch, and one step's rate isn't a film's etch rate.", "cluster_smiles": "[SiH3]O[SiH:1]([SiH3])[SiH3:2]", "etchant_smiles": "[OH2:3]", "numbered_atoms": "1 is the centre, 2 leaves it, and 3 or an atom like it attacks. Protons on N, O, S and halogens are free to move, so the names are of the starting forms.", "total_charge": 0, "method": {"search": "A learned potential (OrbMol-v2), with a correction for the solvent that we fitted to DFT, searched at random for the complexes, intermediates and saddles, with protons passing directly or by way of the other molecules. It kept only paths on which the named etchant breaks the named bond, though a water may bind the centre too, and which leave the cluster's other bonds whole. So an attack by another of the molecules, on another bond or on a capping group may be faster. Most of that search ran on a quicker network that we taught to copy the potential, which then refined the lowest. All structures are closed shells, so no path by way of radicals, or of the solid's own electrons and holes, was searched.", "structures_and_vibrations": "B3LYP-D4 in PySCF, in a C-PCM continuum of water with SMD's radii (but at least 2 Å for metals), then converged the lowest candidates, followed each saddle downhill to both its ends by relaxations in short steps, and gave the vibrations, by differences of its forces. Its basis is def2-SVP on H to F, and def2-TZVP on heavier atoms without the main groups' f functions, with diffuse functions on N, chalcogens and halogens. Every structure, vibration and energy here is from DFT or beyond. ", "energies": "Final energies are single points by PySCF, in the def2-TZVPD basis with density fitting, in SMD's continuum of water at 25 °C, with SMD18's radii for Br and I and at least 2 Å for each metal. Elements past Kr have def2's scalar-relativistic core potentials, and there is no other relativity, no spin–orbit coupling and no counterpoise correction. The second continuum is C-PCM, with 1.2 times the van der Waals radii (1.32 Å for H, and at least 2.4 Å for metals) and no surface tensions. The values in a vacuum are on the same structures. There most ions with two or more negative charges don't bind their last electrons, which only the basis holds in. CCSD(T) is a composite estimate of its basis limit in a vacuum, with ωB97M-V's solvation energy added: Hartree–Fock in quadruple zeta, MP2's correlation extrapolated from triple and quadruple zeta (both by PySCF), and Psi4's DLPNO-CCSD(T) less its local MP2 in triple zeta, with its normal cut-offs, but for a tight one on pairs and looser ones on triples. The bases are jun-cc-pV(n+d)Z for H, B to F and Al to Cl, cc-pwCVnZ for the d block, and aug-cc-pwCVnZ less its highest diffuse shell for the heavier p block, with core potentials from Cu on. The d block's outer cores and the heavier p block's d shells are correlated, and other cores are frozen. On 14 small reactions of ours, the local approximation was 0.014 eV (0.6% of their mean size) from canonical CCSD(T) on average, and at most 0.04 eV (3%), and bound every complex a little too weakly.", "charges_and_bond_orders": "Charges, Wiberg's bond orders (both in intrinsic atomic orbitals) and frontier levels are ωB97M-V's in SMD. Atoms are numbered by their lines in that point's own structure, and angles are in degrees.", "free_energies": "A free energy adds to each method's energy the zero-point and thermal terms of a rigid rotor and harmonic oscillator, with Grimme's free-rotor entropy for soft modes, at 1 mol/L. Each state is the lowest arrangement that was found for it, with no symmetry number or entropy of conformers, so values are for one bond. Changes of conformer and of hydrogen bonds, the moves of protons away from an intermediate's centre or within the reactants' and products' complexes, and a metal's uptake of water are all taken to be fast.", "barriers_and_rates": "The barrier is the largest rise in free energy along the path, from the separate reactants, their complex, or any intermediate that is reached before that rise's top. B3LYP-D4, with estimated thermal terms, judges which minima off the path are so reached. But where such a minimum seemed deep enough to raise the barrier, and its way in lay within about 30 kJ/mol of that top, ωB97M-V at 25 °C settles it for all methods. Every method's barrier is along the path that is lowest by ωB97M-V, which needn't be its own lowest. Rates are Eyring's, with no tunnelling or recrossing. The continuum is that of pure water at 25 °C at every temperature, which is a rough stand-in for a hot or concentrated bath, and its own entropy is counted in the energy. Bringing molecules together costs a gas's entropy here, so a barrier from the separate reactants probably grows too fast with temperature, by roughly 15 kJ/mol in 100 K, and these rates give no reliable activation energy."}, "known_errors": "These calculations missed their check against measurements, in every method. On 31 measured rates of molecules in water, ωB97M-V's barriers are 13 kJ/mol (17%) off on average, which is over a hundredfold in rate. It orders 49 of 53 clearly different pairs of molecules' rates rightly, but its differences are about as far off as the measured ones are large. Against 19 etch rates of Si, Ge and their compounds, each taken as one site's barrier, it's 27 kJ/mol (30%) off, and orders only 16 of 21 clear pairs rightly, so it doesn't predict selectivities. Its 22 activation energies are 30 kJ/mol (51%) too low on average. No molecule tested an oxidation, fluoride's attack on Si, or any bond of Si or Ge but Si–O, and nothing tested HfO₂, ZrO₂, a low-k film or any III–V compound but AlN. For Si–Si and Si–H bonds, ωB97M-V's barriers are 4 kJ/mol (5%) off on average against five etch rates of silicon, in baths with no oxidant. In our own tests, three new searches in place of the one, with an earlier and less thorough way of following them up, moved 102 barriers by 4 kJ/mol (6%) on average, 13 of them by over 10, and by at most 26. Converging and vibrating the structures again in a triple-zeta basis on every atom moved 21 smaller cases' barriers by 1.2 kJ/mol (1.4%) on average, and by at most 4. The forces leave out the grid's response. Adding it, on a finer grid, moved 34 structures' free energies by 0.3 kJ/mol on average (0.4% of a typical barrier), and by at most 3.", "separate_reactants": {"about": "The zero of every level is the cluster alone at 1 mol/L, and the etchant together with its waters at 13.8 mol/L, which is pure water's 55.3 shared among such clusters, each in the continuum.", "cluster": {"centre": "Si3", "centre's_charge": 0.69, "centre's_neighbours": [{"atoms": "Si3–Si5", "group": "SiH₃, which leaves", "length_ang": 2.353, "bond_order": 0.96, "charge": 0.36}, {"atoms": "Si3–O2", "group": "O(Si)", "length_ang": 1.66, "bond_order": 0.72, "charge": -1.01, "hydrogen_bonds_accepted": 0, "angle_from_the_leaving_atom": 110}, {"atoms": "Si3–Si4", "group": "SiH₃", "length_ang": 2.354, "bond_order": 0.96, "charge": 0.35, "angle_from_the_leaving_atom": 111}, {"atoms": "Si3–H9", "group": "H", "length_ang": 1.487, "bond_order": 0.92, "charge": -0.14, "angle_from_the_leaving_atom": 110}], "highest_filled_eV": -9.36, "lowest_empty_eV": 0.817}, "etchant_with_its_waters": {"molecules": "4 H₂O", "highest_filled_eV": -11.552}}, "mechanism": "associative: the centre takes a new group, and the bond breaks afterwards", "lowest_path_found": [{"point": "the reactants' complex", "molecules": "Si₄H₁₀O + 4 H₂O", "free_energy_at_25_C_kJ_per_mol": {"ωB97M-V": 24.7, "PBE0-D3(BJ)": 22.7, "r²SCAN-D4": 24.0, "LC-ωPBE-D3(BJ)": 24.9, "CCSD(T)": 26.5, "ωB97M-V in C-PCM": 30.0}, "energy_without_thermal_terms_by_ωB97M-V_kJ_per_mol": -21.5, "centre": "Si3", "centre's_charge": 0.65, "centre's_neighbours": [{"atoms": "Si3–Si5", "group": "SiH₃, which leaves", "length_ang": 2.35, "bond_order": 0.97, "charge": 0.38}, {"atoms": "Si3–O2", "group": "O(Si)", "length_ang": 1.676, "bond_order": 0.7, "charge": -1.0, "hydrogen_bonds_accepted": 1, "angle_from_the_leaving_atom": 109}, {"atoms": "Si3–Si4", "group": "SiH₃", "length_ang": 2.35, "bond_order": 0.97, "charge": 0.38, "angle_from_the_leaving_atom": 112}, {"atoms": "Si3–H13", "group": "H", "length_ang": 1.491, "bond_order": 0.92, "charge": -0.14, "angle_from_the_leaving_atom": 109}]}, {"point": "saddle 1", "what": "Between the two ends of its descents, Si3–O7 forms.", "unstable_mode_per_cm": "86i", "that_mode_mostly_changes": ["Si3–O7"], "free_energy_at_25_C_kJ_per_mol": {"ωB97M-V": 86.9, "PBE0-D3(BJ)": 87.6, "r²SCAN-D4": 83.6, "LC-ωPBE-D3(BJ)": 89.2, "CCSD(T)": 96.8, "ωB97M-V in C-PCM": 90.1}, "energy_without_thermal_terms_by_ωB97M-V_kJ_per_mol": 36.9, "centre": "Si3", "centre's_charge": 0.76, "centre's_neighbours": [{"atoms": "Si3–Si5", "group": "SiH₃, which leaves", "length_ang": 2.377, "bond_order": 0.9, "charge": 0.3}, {"atoms": "Si3–O2", "group": "O(Si)", "length_ang": 1.761, "bond_order": 0.53, "charge": -1.02, "hydrogen_bonds_accepted": 1, "angle_from_the_leaving_atom": 90}, {"atoms": "Si3–Si4", "group": "SiH₃", "length_ang": 2.347, "bond_order": 0.96, "charge": 0.32, "angle_from_the_leaving_atom": 107}, {"atoms": "Si3–O7", "group": "OH₂", "length_ang": 1.886, "bond_order": 0.43, "charge": -0.7, "hydrogen_bonds_accepted": 0, "angle_from_the_leaving_atom": 146}, {"atoms": "Si3–H13", "group": "H", "length_ang": 1.526, "bond_order": 0.81, "charge": -0.22, "angle_from_the_leaving_atom": 92}], "other_imaginary_modes_counted_as_real_per_cm": ["56i"]}, {"point": "intermediate 1", "what": "an adduct", "molecules": "Si₄H₁₂O₂ + 3 H₂O", "free_energy_at_25_C_kJ_per_mol": {"ωB97M-V": 82.2, "PBE0-D3(BJ)": 82.2, "r²SCAN-D4": 77.2, "LC-ωPBE-D3(BJ)": 84.1, "CCSD(T)": 92.4, "ωB97M-V in C-PCM": 86.8}, "energy_without_thermal_terms_by_ωB97M-V_kJ_per_mol": 30.5, "centre": "Si3", "centre's_charge": 0.76, "centre's_neighbours": [{"atoms": "Si3–Si5", "group": "SiH₃, which leaves", "length_ang": 2.348, "bond_order": 0.94, "charge": 0.33}, {"atoms": "Si3–O2", "group": "O(Si)", "length_ang": 1.789, "bond_order": 0.48, "charge": -1.03, "hydrogen_bonds_accepted": 1, "angle_from_the_leaving_atom": 96}, {"atoms": "Si3–Si4", "group": "SiH₃", "length_ang": 2.358, "bond_order": 0.93, "charge": 0.31, "angle_from_the_leaving_atom": 114}, {"atoms": "Si3–O7", "group": "OH₂", "length_ang": 1.822, "bond_order": 0.5, "charge": -0.7, "hydrogen_bonds_accepted": 0, "angle_from_the_leaving_atom": 121}, {"atoms": "Si3–H13", "group": "H", "length_ang": 1.553, "bond_order": 0.75, "charge": -0.27, "angle_from_the_leaving_atom": 91}]}, {"point": "saddle 2", "what": "Between the two ends of its descents, H22 moves from O9 to O7.", "unstable_mode_per_cm": "249i", "that_mode_mostly_changes": ["O7–H22", "O9–H22"], "free_energy_at_25_C_kJ_per_mol": {"ωB97M-V": 85.6, "PBE0-D3(BJ)": 81.6, "r²SCAN-D4": 76.3, "LC-ωPBE-D3(BJ)": 85.5, "CCSD(T)": 97.7, "ωB97M-V in C-PCM": 92.7}, "energy_without_thermal_terms_by_ωB97M-V_kJ_per_mol": 38.3, "note": "By ωB97M-V, with the thermal terms, it lies under a neighbouring minimum, and so is no barrier from that side.", "centre": "Si3", "centre's_charge": 0.77, "centre's_neighbours": [{"atoms": "Si3–Si5", "group": "SiH₃, which leaves", "length_ang": 2.348, "bond_order": 0.94, "charge": 0.33}, {"atoms": "Si3–O2", "group": "O(Si)", "length_ang": 1.793, "bond_order": 0.48, "charge": -1.03, "hydrogen_bonds_accepted": 1, "angle_from_the_leaving_atom": 96}, {"atoms": "Si3–Si4", "group": "SiH₃", "length_ang": 2.357, "bond_order": 0.94, "charge": 0.31, "angle_from_the_leaving_atom": 114}, {"atoms": "Si3–O9", "group": "OH₂", "length_ang": 1.812, "bond_order": 0.52, "charge": -0.73, "hydrogen_bonds_accepted": 0, "angle_from_the_leaving_atom": 122}, {"atoms": "Si3–H13", "group": "H", "length_ang": 1.561, "bond_order": 0.75, "charge": -0.28, "angle_from_the_leaving_atom": 90}], "other_changing_bonds": [{"atoms": "O7–H22", "length_ang": 1.285, "bond_order": 0.35}, {"atoms": "O9–H22", "length_ang": 1.141, "bond_order": 0.48}]}, {"point": "intermediate 2", "what": "an adduct", "molecules": "Si₄H₁₁O₂⁻ + H₃O⁺ + 2 H₂O", "free_energy_at_25_C_kJ_per_mol": {"ωB97M-V": 90.7, "PBE0-D3(BJ)": 86.4, "r²SCAN-D4": 80.3, "LC-ωPBE-D3(BJ)": 88.1, "CCSD(T)": 108.8, "ωB97M-V in C-PCM": 100.6}, "energy_without_thermal_terms_by_ωB97M-V_kJ_per_mol": 37.8, "centre": "Si3", "centre's_charge": 0.71, "centre's_neighbours": [{"atoms": "Si3–Si5", "group": "SiH₃, which leaves", "length_ang": 2.359, "bond_order": 0.94, "charge": 0.31}, {"atoms": "Si3–O2", "group": "O(Si)", "length_ang": 1.887, "bond_order": 0.43, "charge": -1.02, "hydrogen_bonds_accepted": 1, "angle_from_the_leaving_atom": 90}, {"atoms": "Si3–Si4", "group": "SiH₃", "length_ang": 2.352, "bond_order": 0.95, "charge": 0.34, "angle_from_the_leaving_atom": 120}, {"atoms": "Si3–O9", "group": "OH", "length_ang": 1.87, "bond_order": 0.46, "charge": -0.9, "hydrogen_bonds_accepted": 1, "angle_from_the_leaving_atom": 91}, {"atoms": "Si3–H13", "group": "H", "length_ang": 1.484, "bond_order": 0.9, "charge": -0.17, "angle_from_the_leaving_atom": 122}]}, {"point": "saddle 3", "what": "Between the two ends of its descents, Si3–Si5 breaks, H22 moves from O7 to O6 and H25 moves from O6 to Si5.", "unstable_mode_per_cm": "72i", "that_mode_mostly_changes": ["Si3–Si5", "Si5–H25"], "free_energy_at_25_C_kJ_per_mol": {"ωB97M-V": 106.2, "PBE0-D3(BJ)": 105.7, "r²SCAN-D4": 102.9, "LC-ωPBE-D3(BJ)": 120.0, "CCSD(T)": 122.4, "ωB97M-V in C-PCM": 118.2}, "energy_without_thermal_terms_by_ωB97M-V_kJ_per_mol": 62.5, "centre": "Si3", "centre's_charge": 1.15, "centre's_neighbours": [{"atoms": "Si3–Si5", "group": "SiH₃, which leaves", "length_ang": 3.416, "bond_order": 0.15, "charge": -0.26}, {"atoms": "Si3–O2", "group": "O(Si)", "length_ang": 1.675, "bond_order": 0.68, "charge": -1.0, "hydrogen_bonds_accepted": 1, "angle_from_the_leaving_atom": 174}, {"atoms": "Si3–Si4", "group": "SiH₃", "length_ang": 2.341, "bond_order": 0.94, "charge": 0.33, "angle_from_the_leaving_atom": 74}, {"atoms": "Si3–O6", "group": "OH", "length_ang": 1.683, "bond_order": 0.67, "charge": -0.86, "hydrogen_bonds_accepted": 1, "angle_from_the_leaving_atom": 73}, {"atoms": "Si3–H13", "group": "H", "length_ang": 1.478, "bond_order": 0.88, "charge": -0.18, "angle_from_the_leaving_atom": 78}], "other_changing_bonds": [{"atoms": "Si5–H25", "length_ang": 2.498, "bond_order": 0.09}, {"atoms": "O6–H22", "length_ang": 1.529, "bond_order": 0.18}, {"atoms": "O7–H22", "length_ang": 1.027, "bond_order": 0.65}]}, {"point": "the products' complex", "molecules": "Si₃H₈O₂ + SiH₄ + 3 H₂O", "free_energy_at_25_C_kJ_per_mol": {"ωB97M-V": -80.7, "PBE0-D3(BJ)": -60.4, "r²SCAN-D4": -73.0, "LC-ωPBE-D3(BJ)": -69.0, "CCSD(T)": -72.8, "ωB97M-V in C-PCM": -77.7}, "energy_without_thermal_terms_by_ωB97M-V_kJ_per_mol": -122.4, "centre": "Si3", "centre's_charge": 1.22, "centre's_neighbours": [{"atoms": "Si3–Si5", "group": "SiH₄, which leaves", "length_ang": 4.24, "bond_order": 0, "charge": 0.56}, {"atoms": "Si3–O2", "group": "O(Si)", "length_ang": 1.646, "bond_order": 0.71, "charge": -1.01, "hydrogen_bonds_accepted": 0}, {"atoms": "Si3–Si4", "group": "SiH₃", "length_ang": 2.349, "bond_order": 0.94, "charge": 0.33}, {"atoms": "Si3–O6", "group": "OH", "length_ang": 1.648, "bond_order": 0.78, "charge": -0.9, "hydrogen_bonds_accepted": 1}, {"atoms": "Si3–H13", "group": "H", "length_ang": 1.484, "bond_order": 0.88, "charge": -0.19}]}], "barrier": {"at_25_C_kJ_per_mol": {"ωB97M-V": 106.2, "PBE0-D3(BJ)": 105.7, "r²SCAN-D4": 102.9, "LC-ωPBE-D3(BJ)": 120.0, "CCSD(T)": 122.4, "ωB97M-V in C-PCM": 118.2}, "range_over_the_methods_kJ_per_mol": 19.5, "that_range_as_percent_of_ωB97M-V's_barrier": 18, "by_ωB97M-V_it_runs": "from the separate reactants to saddle 3", "its_parts_by_ωB97M-V_kJ_per_mol": {"energy_in_a_vacuum": 153.6, "the_continuum": -91.1, "zero_point_energy": -0.9, "thermal_enthalpy": -2.1, "minus_T_times_entropy": 46.8}, "the_same_rise_by_the_structures'_B3LYP-D4_kJ_per_mol": 118.2}, "rates": [{"celsius": 25, "barrier_by_ωB97M-V_kJ_per_mol": 106.2, "log10_of_the_rate_per_second_in_pure_water": {"ωB97M-V": -5.8, "PBE0-D3(BJ)": -5.7, "r²SCAN-D4": -5.2, "LC-ωPBE-D3(BJ)": -8.2, "CCSD(T)": -8.7, "ωB97M-V in C-PCM": -7.9}}, {"celsius": 80, "barrier_by_ωB97M-V_kJ_per_mol": 115.3, "log10_of_the_rate_per_second_in_pure_water": {"ωB97M-V": -4.2, "PBE0-D3(BJ)": -4.1, "r²SCAN-D4": -3.7, "LC-ωPBE-D3(BJ)": -6.2, "CCSD(T)": -6.6, "ωB97M-V in C-PCM": -6.0}}, {"celsius": 160, "barrier_by_ωB97M-V_kJ_per_mol": 128.7, "log10_of_the_rate_per_second_in_pure_water": {"ωB97M-V": -2.6, "PBE0-D3(BJ)": -2.5, "r²SCAN-D4": -2.2, "LC-ωPBE-D3(BJ)": -4.2, "CCSD(T)": -4.5, "ωB97M-V in C-PCM": -4.0}}], "another_path": {"mechanism": "associative: the centre takes a new group, and the bond breaks afterwards", "points": ["the reactants' complex", "saddle 1", "intermediate 1", "saddle 2", "intermediate 2", {"point": "saddle 4", "what": "Between the two ends of its descents, Si3–Si5 breaks.", "unstable_mode_per_cm": "60i", "that_mode_mostly_changes": ["Si3–Si5"], "free_energy_at_25_C_kJ_per_mol": {"ωB97M-V": 106.3, "PBE0-D3(BJ)": 106.4, "r²SCAN-D4": 102.7, "LC-ωPBE-D3(BJ)": 120.6, "CCSD(T)": 123.1, "ωB97M-V in C-PCM": 118.4}, "energy_without_thermal_terms_by_ωB97M-V_kJ_per_mol": 60.6, "centre": "Si3", "centre's_charge": 1.16, "centre's_neighbours": [{"atoms": "Si3–Si5", "group": "SiH₃, which leaves", "length_ang": 3.474, "bond_order": 0.13, "charge": -0.27}, {"atoms": "Si3–O2", "group": "O(Si)", "length_ang": 1.677, "bond_order": 0.68, "charge": -0.99, "hydrogen_bonds_accepted": 1, "angle_from_the_leaving_atom": 173}, {"atoms": "Si3–Si4", "group": "SiH₃", "length_ang": 2.343, "bond_order": 0.94, "charge": 0.32, "angle_from_the_leaving_atom": 74}, {"atoms": "Si3–O6", "group": "OH", "length_ang": 1.672, "bond_order": 0.69, "charge": -0.89, "hydrogen_bonds_accepted": 1, "angle_from_the_leaving_atom": 72}, {"atoms": "Si3–H13", "group": "H", "length_ang": 1.479, "bond_order": 0.87, "charge": -0.18, "angle_from_the_leaving_atom": 79}]}, {"point": "intermediate 3", "what": "an intermediate with the bond broken and a new group on the centre", "molecules": "Si₃H₈O₂ + SiH₃⁻ + H₃O⁺ + 2 H₂O", "free_energy_at_25_C_kJ_per_mol": {"ωB97M-V": 84.1, "PBE0-D3(BJ)": 82.4, "r²SCAN-D4": 77.4, "LC-ωPBE-D3(BJ)": 96.2, "CCSD(T)": 99.6, "ωB97M-V in C-PCM": 97.7}, "energy_without_thermal_terms_by_ωB97M-V_kJ_per_mol": 42.6, "centre": "Si3", "centre's_charge": 1.2, "centre's_neighbours": [{"atoms": "Si3–Si5", "group": "SiH₃, which leaves", "length_ang": 4.048, "bond_order": 0, "charge": -0.2}, {"atoms": "Si3–O2", "group": "O(Si)", "length_ang": 1.65, "bond_order": 0.71, "charge": -1.01, "hydrogen_bonds_accepted": 0, "angle_from_the_leaving_atom": 95}, {"atoms": "Si3–Si4", "group": "SiH₃", "length_ang": 2.352, "bond_order": 0.94, "charge": 0.32, "angle_from_the_leaving_atom": 74}, {"atoms": "Si3–O8", "group": "OH", "length_ang": 1.658, "bond_order": 0.75, "charge": -0.88, "hydrogen_bonds_accepted": 1, "angle_from_the_leaving_atom": 48}, {"atoms": "Si3–H13", "group": "H", "length_ang": 1.48, "bond_order": 0.89, "charge": -0.17, "angle_from_the_leaving_atom": 152}]}, {"point": "saddle 5", "what": "Between the two ends of its descents, H22 moves from O7 to O8 and H24 moves from O8 to Si5.", "unstable_mode_per_cm": "714i", "that_mode_mostly_changes": ["Si5–H24", "O8–H24"], "free_energy_at_25_C_kJ_per_mol": {"ωB97M-V": 83.9, "PBE0-D3(BJ)": 79.8, "r²SCAN-D4": 71.0, "LC-ωPBE-D3(BJ)": 93.9, "CCSD(T)": 99.3, "ωB97M-V in C-PCM": 96.2}, "energy_without_thermal_terms_by_ωB97M-V_kJ_per_mol": 48.0, "note": "By ωB97M-V, with the thermal terms, it lies under a neighbouring minimum, and so is no barrier from that side.", "centre": "Si3", "centre's_charge": 1.18, "centre's_neighbours": [{"atoms": "Si3–Si5", "group": "SiH₃, which leaves", "length_ang": 3.969, "bond_order": 0, "charge": -0.1}, {"atoms": "Si3–O2", "group": "O(Si)", "length_ang": 1.666, "bond_order": 0.69, "charge": -1.01, "hydrogen_bonds_accepted": 1, "angle_from_the_leaving_atom": 92}, {"atoms": "Si3–Si4", "group": "SiH₃", "length_ang": 2.354, "bond_order": 0.93, "charge": 0.32, "angle_from_the_leaving_atom": 77}, {"atoms": "Si3–O8", "group": "OH", "length_ang": 1.648, "bond_order": 0.78, "charge": -0.91, "hydrogen_bonds_accepted": 1, "angle_from_the_leaving_atom": 47}, {"atoms": "Si3–H13", "group": "H", "length_ang": 1.481, "bond_order": 0.9, "charge": -0.17, "angle_from_the_leaving_atom": 154}], "other_changing_bonds": [{"atoms": "Si5–H24", "length_ang": 1.95, "bond_order": 0.42}, {"atoms": "O7–H22", "length_ang": 1.038, "bond_order": 0.63}, {"atoms": "O8–H22", "length_ang": 1.513, "bond_order": 0.2}, {"atoms": "O8–H24", "length_ang": 1.145, "bond_order": 0.48}], "other_imaginary_modes_counted_as_real_per_cm": ["25i"]}, "the products' complex"], "barrier_at_25_C_kJ_per_mol": {"ωB97M-V": 106.3, "PBE0-D3(BJ)": 106.4, "r²SCAN-D4": 102.7, "LC-ωPBE-D3(BJ)": 120.6, "CCSD(T)": 123.1, "ωB97M-V in C-PCM": 118.4}}, "net_reaction": {"about": "That bond's reaction with the neutral reagent, between separate molecules in the continuum with no explicit water, each at 1 mol/L but for water, which is pure. Against eight measured equilibria, ωB97M-V's net reactions are 28 kJ/mol (109%) too favourable for the four in which HF replaces a borate's OH, and 6 (47%) off on average for the rest.", "smiles": "O + [SiH3]O[SiH]([SiH3])[SiH3] >> O[SiH]([SiH3])O[SiH3] + [SiH4]", "free_energy_at_25_C_kJ_per_mol": {"ωB97M-V": -109.8, "PBE0-D3(BJ)": -87.8, "r²SCAN-D4": -102.6, "LC-ωPBE-D3(BJ)": -94.9, "CCSD(T)": -103.9, "ωB97M-V in C-PCM": -113.9}, "energy_without_thermal_terms_by_ωB97M-V_kJ_per_mol": -95.8}, "other_saddles_or_held_points": {"about": "These are the structures' own B3LYP-D4 energies, with no thermal terms, above the reactants' complex. None is on the paths above.", "list": [{"between": ["intermediate 2", "a side reaction's product"], "is_a_saddle": true, "energy_kJ_per_mol": 70.5, "changing_bonds_ang": ["O–Si 1.95", "O–H 1.54", "O–H 1.03", "O–H 1.24", "O–H 1.18"]}, {"between": ["the reactants' complex", "intermediate 3"], "is_a_saddle": true, "energy_kJ_per_mol": 100.4, "changing_bonds_ang": ["Si–Si 3.40", "O–H 1.61", "O–H 1.16", "O–H 1.26"]}]}, "starts_in_the_search": 8598, "series": ["SiH–SiH₃, with SiH₃ or OSiH₃ on the centre, in which what changes is the number of OSiH₃ groups on the centre", "SiH(OSiH₃)(SiH₃)–SiH₃ with each etchant"], "structures_ang": {"the separate cluster": ["Si -1.988 0.115 1.607", "O -0.361 0.259 1.408", "Si 0.910 0.146 0.347", "Si 0.977 -1.999 -0.621", "Si 0.717 1.803 -1.314", "H -2.421 -1.257 1.243", "H -2.692 1.095 0.742", "H -2.300 0.384 3.029", "H 2.152 0.371 1.133", "H 2.162 -2.101 -1.514", "H 1.068 -3.056 0.421", "H -0.248 -2.240 -1.430", "H 0.690 3.165 -0.717", "H -0.537 1.604 -2.089", "H 1.871 1.711 -2.247"], "the reactants' complex": ["Si 1.550 2.708 1.806", "O 1.243 1.354 0.896", "Si 2.078 0.400 -0.201", "Si 2.637 -1.637 0.830", "Si 0.762 0.096 -2.124", "O -2.885 1.053 -0.949", "O -1.425 0.393 1.302", "O -1.687 -2.254 0.692", "O -3.229 -1.627 -1.494", "H 2.123 3.767 0.942", "H 2.509 2.378 2.887", "H 0.261 3.149 2.382", "H 3.327 1.124 -0.573", "H 3.456 -2.455 -0.103", "H 3.412 -1.403 2.077", "H 1.404 -2.395 1.170", "H -0.372 -0.821 -1.855", "H 0.229 1.399 -2.604", "H 1.615 -0.499 -3.187", "H -3.751 1.447 -0.768", "H -3.076 0.119 -1.216", "H -1.934 0.728 0.525", "H -0.518 0.733 1.181", "H -1.506 -1.317 0.961", "H -0.816 -2.629 0.491", "H -2.646 -1.945 -0.760", "H -2.760 -1.867 -2.308"], "saddle 1": ["Si -0.309 2.414 -0.748", "O 0.279 0.888 -0.606", "Si -0.440 -0.717 -0.512", "Si -2.741 -0.441 -0.881", "Si 0.523 -1.251 -2.618", "O -0.200 -2.548 2.993", "O -0.150 -0.488 1.338", "O 1.458 1.258 2.444", "O 2.945 0.956 0.164", "H -1.454 2.624 0.177", "H -0.771 2.683 -2.134", "H 0.778 3.364 -0.411", "H -0.481 -2.186 -0.101", "H -3.536 -0.401 0.381", "H -3.231 -1.606 -1.672", "H -3.093 0.790 -1.647", "H 0.335 -0.216 -3.680", "H 2.004 -1.445 -2.512", "H -0.012 -2.534 -3.171", "H -1.106 -2.852 3.168", "H -0.179 -1.290 1.940", "H 1.113 2.161 2.529", "H 0.414 0.239 1.755", "H 0.248 -3.322 2.614", "H 2.129 1.300 1.721", "H 3.413 1.693 -0.257", "H 2.064 0.926 -0.272"], "intermediate 1": ["Si -0.632 2.538 -0.375", "O 0.016 1.051 -0.625", "Si -0.593 -0.623 -0.461", "Si -2.809 -0.254 -1.180", "Si 0.811 -1.547 -2.099", "O -0.030 -2.550 2.872", "O -0.048 -0.485 1.273", "O 1.857 1.030 2.129", "O 2.759 1.118 -0.439", "H -1.919 2.432 0.364", "H -0.885 3.227 -1.666", "H 0.309 3.367 0.422", "H -1.038 -2.041 -0.013", "H -3.760 -0.225 -0.030", "H -3.198 -1.428 -2.015", "H -3.082 0.974 -1.984", "H 1.340 -0.612 -3.134", "H 1.998 -2.205 -1.476", "H 0.063 -2.623 -2.813", "H -0.926 -2.812 3.141", "H -0.066 -1.306 1.860", "H 1.563 1.907 2.423", "H 0.663 0.168 1.608", "H 0.338 -3.339 2.442", "H 2.344 1.187 1.281", "H 3.130 1.916 -0.845", "H 1.797 1.136 -0.658"], "saddle 2": ["Si 1.757 0.008 1.159", "O 0.212 0.340 0.718", "Si -0.509 1.276 -0.630", "Si 1.100 2.993 -0.774", "Si -2.454 1.894 0.531", "O -1.336 -1.673 1.785", "O -0.642 -2.517 -0.675", "O 1.737 -3.775 -0.504", "O -0.394 -0.273 -1.562", "H 2.147 0.797 2.356", "H 1.885 -1.435 1.490", "H 2.701 0.327 0.055", "H -1.123 1.833 -1.953", "H 1.997 2.806 -1.952", "H 1.993 3.211 0.404", "H 0.358 4.267 -1.010", "H -2.382 1.882 2.021", "H -2.844 3.274 0.116", "H -3.599 1.007 0.161", "H -2.269 -1.435 1.903", "H -0.880 -0.841 1.511", "H -0.481 -1.330 -1.141", "H -0.960 -2.372 0.256", "H 2.306 -3.308 0.130", "H 2.231 -3.749 -1.340", "H 0.240 -2.974 -0.609", "H -0.790 -0.233 -2.448"], "intermediate 2": ["Si -0.379 -2.489 1.877", "O -0.285 -1.554 0.543", "Si 0.860 -0.197 -0.094", "Si 2.877 -1.277 0.455", "Si -0.104 1.317 1.438", "O -2.530 -0.772 -0.663", "O -2.228 1.219 -2.192", "O -0.085 2.458 -2.201", "O 1.795 1.183 -0.943", "H 0.028 -3.892 1.590", "H -1.782 -2.518 2.376", "H 0.489 -1.985 2.976", "H 0.272 -0.459 -1.431", "H 3.619 -1.647 -0.786", "H 2.737 -2.525 1.258", "H 3.775 -0.365 1.222", "H 0.818 2.432 1.807", "H -0.545 0.678 2.711", "H -1.317 1.962 0.856", "H -3.167 -0.556 0.035", "H -1.716 -1.114 -0.191", "H -2.299 0.405 -1.538", "H -2.363 0.884 -3.096", "H -1.275 1.727 -2.159", "H 0.691 2.013 -1.712", "H 2.328 1.750 -0.365", "H -0.214 3.319 -1.773"], "saddle 3": ["Si -0.478 -2.685 -0.720", "O -0.803 -1.243 0.035", "Si -0.724 0.380 -0.370", "Si -2.091 0.799 -2.223", "Si -0.183 3.646 -1.214", "O 0.919 0.542 -0.700", "O 2.759 -0.670 0.594", "O 1.977 -0.830 2.922", "O -0.596 -1.524 2.837", "H -1.312 -3.726 -0.080", "H 0.958 -3.016 -0.560", "H -0.806 -2.570 -2.161", "H -1.119 1.079 0.872", "H -3.055 -0.324 -2.422", "H -2.884 2.039 -2.029", "H -1.280 0.917 -3.462", "H -1.319 4.198 -0.361", "H 0.855 4.713 -0.877", "H -0.633 4.218 -2.553", "H -1.182 -0.907 3.302", "H 1.012 -1.098 2.941", "H 2.039 -0.167 0.061", "H 2.458 -1.511 3.420", "H 2.418 -0.771 1.624", "H 1.051 1.488 -0.968", "H 2.827 -1.562 0.208", "H -0.809 -1.414 1.886"], "the products' complex": ["Si 0.399 2.962 1.156", "O -0.410 1.807 0.304", "Si -1.766 0.882 0.193", "Si -2.491 0.897 -2.041", "Si 2.191 0.361 -1.240", "O -1.463 -0.651 0.716", "O 1.606 -3.017 0.721", "O 0.604 -1.168 2.510", "O -0.540 -2.535 -0.896", "H 0.764 4.066 0.237", "H -0.471 3.481 2.240", "H 1.626 2.375 1.740", "H -2.767 1.441 1.135", "H -3.815 0.228 -2.157", "H -2.628 2.298 -2.521", "H -1.526 0.186 -2.920", "H 3.381 -0.242 -1.892", "H 2.279 1.838 -1.352", "H 2.166 -0.032 0.186", "H -1.139 -1.343 0.064", "H 0.970 -0.120 -1.925", "H 1.311 -2.412 1.446", "H 1.602 -3.904 1.111", "H -0.186 -0.931 1.971", "H 0.247 -1.538 3.331", "H -0.221 -2.152 -1.728", "H 0.279 -2.778 -0.391"], "saddle 4": ["Si -0.581 -2.681 -0.579", "O -0.799 -1.204 0.149", "Si -0.710 0.394 -0.351", "Si -2.249 0.763 -2.079", "Si -0.142 3.632 -1.473", "O 0.885 0.510 -0.839", "O 2.830 -0.739 0.526", "O 2.075 -0.873 2.891", "O -0.407 -1.340 2.902", "H -1.427 -3.663 0.133", "H 0.844 -3.076 -0.485", "H -0.980 -2.585 -2.004", "H -0.983 1.167 0.880", "H -3.269 -0.329 -2.107", "H -2.975 2.043 -1.883", "H -1.573 0.776 -3.402", "H -1.192 4.269 -0.569", "H 0.934 4.703 -1.303", "H -0.699 4.124 -2.804", "H -0.911 -0.652 3.365", "H 1.048 -1.066 2.920", "H 2.140 -0.257 -0.007", "H 2.533 -1.609 3.334", "H 2.397 -0.839 1.871", "H 1.000 1.436 -1.176", "H 2.887 -1.625 0.133", "H -0.677 -1.279 1.957"], "intermediate 3": ["Si 0.842 1.011 -1.821", "O 1.295 1.352 -0.273", "Si 0.772 1.371 1.292", "Si -0.724 3.166 1.563", "Si -2.894 -0.131 0.463", "O -0.784 -2.605 -1.274", "O 0.914 -2.261 0.620", "O 0.047 -0.073 1.663", "O 3.274 -1.783 -0.304", "H 1.201 2.162 -2.681", "H 1.567 -0.197 -2.284", "H -0.619 0.768 -1.887", "H 1.981 1.471 2.140", "H 0.045 4.420 1.799", "H -1.634 2.955 2.719", "H -1.537 3.355 0.333", "H -2.979 -1.079 -0.739", "H -3.470 1.094 -0.227", "H -4.156 -0.608 1.166", "H -0.447 -2.325 -2.141", "H -1.540 -2.009 -1.090", "H 0.610 -1.400 1.084", "H 0.264 -2.408 -0.162", "H -0.962 -0.117 1.353", "H 3.236 -1.473 -1.224", "H 1.846 -2.093 0.236", "H 3.851 -2.564 -0.324"], "saddle 5": ["Si 0.719 1.156 -1.799", "O 1.357 1.144 -0.267", "Si 0.808 1.190 1.305", "Si -0.610 3.044 1.609", "Si -2.741 -0.244 0.258", "O -0.722 -3.017 -1.124", "O 1.004 -2.369 0.681", "O 0.024 -0.221 1.639", "O 3.158 -1.311 -0.314", "H -0.040 -0.093 -2.037", "H -0.179 2.323 -1.960", "H 1.854 1.247 -2.745", "H 2.022 1.260 2.151", "H 0.196 4.296 1.643", "H -1.333 2.921 2.903", "H -1.608 3.165 0.516", "H -2.987 -1.500 -0.571", "H -2.965 0.794 -0.821", "H -4.070 -0.175 0.980", "H -0.434 -2.735 -2.008", "H -1.521 -2.483 -0.943", "H 0.606 -1.518 1.123", "H 0.346 -2.637 -0.057", "H -1.032 -0.241 1.197", "H 3.401 -1.563 -1.220", "H 1.865 -2.057 0.236", "H 2.881 -0.378 -0.375"]}, "run_times": ["search by a learned potential (OrbMol-v2) plus a model of solvation (27 atoms): 697 s on 32 vCPUs (AMD EPYC).", "convergence of saddles, with the descents to their ends, by B3LYP-D4 in C-PCM water, in PySCF, 7 runs (27 atoms): 561 to 1,372 s each on 8 vCPUs (AMD EPYC, Intel Xeon).", "relaxation of the lowest candidates by B3LYP-D4 in C-PCM water, in PySCF, 5 runs (27 atoms): 405 to 687 s each on 8 vCPUs (AMD EPYC).", "vibrations by B3LYP-D4 in C-PCM water, in PySCF, 11 runs (15 to 27 atoms): 179 to 928 s each on 16 vCPUs (AMD EPYC, Intel Xeon).", "search by a learned potential (OrbMol-v2) plus a model of solvation, 3 runs (12 to 15 atoms): 121 to 287 s each on 16 vCPUs (AMD EPYC).", "relaxation of the lowest candidates by B3LYP-D4 in C-PCM water, in PySCF, 5 runs (3 to 15 atoms): 15 to 197 s each on 4 vCPUs (AMD EPYC).", "vibrations by B3LYP-D4 in C-PCM water, in PySCF, 4 runs (3 to 13 atoms): 7 to 256 s each on 4 vCPUs (AMD EPYC, Intel Xeon).", "search by a learned potential (OrbMol-v2) plus a model of solvation, 2 runs (3 to 5 atoms): 10 to 16 s each on 4 vCPUs (AMD EPYC).", "def2-TZVPD single points in PySCF, in four functionals in SMD water, and in ωB97M-V also in C-PCM and a vacuum, 15 runs (3 to 27 atoms): 18 to 933 s each on 4 vCPUs (AMD EPYC, Intel Xeon)."]}